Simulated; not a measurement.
{"formula": "Ce(NH3)6(BH4)3", "space_group": "P2_12_12", "property": "electric field gradients and quadrupole couplings", "method": {"name": "r²SCAN+rVV10", "program": "dft", "known_error": "In our tests on 74 crystals, none a known magnet or with a U, 83 quadrupole couplings lay typically 10% from the measured ones, but small ones can be far off, and in four salts with nearly degenerate d orbitals Fe's Mössbauer splittings were mostly 1.6 to 3 times too large."}, "notes": ["The gradients are for atoms at rest. Vzz is the tensor's principal value of largest size. A coupling is the size of eQVzz/h, for the isotope's tabulated quadrupole moment Q (Stone, IAEA, INDC(NDS)-0833, 2021). A site's number counts its element's sites in the structure's order.", "Spin–orbit coupling is left out, which can move the gradients at and beside Ce. In our tests it moved some heavy elements' by next to nothing, and Bi's in Bi₂Se₃ by over half.", "The gradients are those of the magnetic state, whose order, uneven filling of the orbitals or slight distortion can give a site a gradient or an asymmetry that the structure's symmetry forbids. Where it makes a site's atoms differ, the largest is given. An NQR line leaves out the hyperfine field of that order, which would split it.", "Our tests had no ²H, and no ¹⁴N in a molecule. Where water or a CH₃, NH₃ or NH₄ group turns, a measured coupling is an average, and can be far smaller.", "The remaining notes are on the crystal's structure and ground state.", "r²SCAN leaves the 4f electron of trivalent Ce at the Fermi level, which can make an insulator a metal. A partly filled 4f shell has several states in r²SCAN, and a calculation can end in one that is up to 0.1 eV per atom above the lowest.", "r²SCAN+rVV10 can choose the wrong magnetic order, or give one to a crystal that really has none."], "caution": "The crystal's structure or ground state is in some doubt; see the notes after the results.", "structure": {"cell": {"a": 8.927, "b": 10.196, "c": 6.916}, "sites": [["N", "4c", 0.1438, 0.1406, 0.3698], ["N", "4c", 0.1689, 0.8302, 0.3071], ["N", "4c", 0.2088, 0.5335, 0.9796], ["H", "4c", 0.0089, 0.709, 0.7202], ["H", "4c", 0.0557, 0.1061, 0.7784], ["H", "4c", -0.012, 0.5967, 0.2929], ["H", "4c", 0.0559, 0.2385, 0.9881], ["H", "4c", 0.0969, 0.1429, 0.5042], ["H", "4c", 0.116, 0.7424, 0.3268], ["H", "4c", 0.1111, 0.5081, 0.4996], ["H", "4c", 0.1397, 0.4867, 0.885], ["H", "4c", 0.1374, 0.8277, 0.8823], ["H", "4c", 0.1792, 0.6297, 0.9705], ["H", "4c", 0.1743, 0.5035, 0.1129], ["H", "4c", 0.1924, 0.865, 0.4417], ["H", "4c", 0.1439, 0.2357, 0.3245], ["H", "4c", 0.2295, 0.3079, 0.7512], ["H", "4c", 0.2469, 0.6152, 0.6088], ["Ce", "2a", 0, 0, 0.1064], ["B", "2b", 0, 0.5, 0.3976], ["B", "4c", 0.0091, 0.7959, 0.8393]], "relaxed_in": "r²SCAN+rVV10", "starting_structure": "a calculated one from the Open Quantum Materials Database"}, "values": {"sites": {"N1": {"Vzz_1e21_V_per_m2": -6.5, "asymmetry": 0.08, "isotope": "14N", "quadrupole_coupling_size_MHz": 3.21, "highest_NQR_line_MHz": 2.48}, "N2": {"Vzz_1e21_V_per_m2": -6.6, "asymmetry": 0.12, "isotope": "14N", "quadrupole_coupling_size_MHz": 3.26, "highest_NQR_line_MHz": 2.55}, "N3": {"Vzz_1e21_V_per_m2": -6.65, "asymmetry": 0.11, "isotope": "14N", "quadrupole_coupling_size_MHz": 3.29, "highest_NQR_line_MHz": 2.55}, "H1": {"Vzz_1e21_V_per_m2": 1.85, "asymmetry": 0.01, "isotope": "2H", "quadrupole_coupling_size_MHz": 0.128, "highest_NQR_line_MHz": 0.096}, "H2": {"Vzz_1e21_V_per_m2": 1.69, "asymmetry": 0.17, "isotope": "2H", "quadrupole_coupling_size_MHz": 0.117, "highest_NQR_line_MHz": 0.093}, "H3": {"Vzz_1e21_V_per_m2": 1.81, "asymmetry": 0.03, "isotope": "2H", "quadrupole_coupling_size_MHz": 0.125, "highest_NQR_line_MHz": 0.095}, "H4": {"Vzz_1e21_V_per_m2": 1.7, "asymmetry": 0.1, "isotope": "2H", "quadrupole_coupling_size_MHz": 0.117, "highest_NQR_line_MHz": 0.091}, "H5": {"Vzz_1e21_V_per_m2": 3.44, "asymmetry": 0.09, "isotope": "2H", "quadrupole_coupling_size_MHz": 0.238, "highest_NQR_line_MHz": 0.184}, "H6": {"Vzz_1e21_V_per_m2": 3.35, "asymmetry": 0.1, "isotope": "2H", "quadrupole_coupling_size_MHz": 0.232, "highest_NQR_line_MHz": 0.179}, "H7": {"Vzz_1e21_V_per_m2": 1.96, "asymmetry": 0.03, "isotope": "2H", "quadrupole_coupling_size_MHz": 0.135, "highest_NQR_line_MHz": 0.103}, "H8": {"Vzz_1e21_V_per_m2": 3.62, "asymmetry": 0.08, "isotope": "2H", "quadrupole_coupling_size_MHz": 0.25, "highest_NQR_line_MHz": 0.193}, "H9": {"Vzz_1e21_V_per_m2": 1.73, "asymmetry": 0.09, "isotope": "2H", "quadrupole_coupling_size_MHz": 0.119, "highest_NQR_line_MHz": 0.092}, "H10": {"Vzz_1e21_V_per_m2": 3.52, "asymmetry": 0.1, "isotope": "2H", "quadrupole_coupling_size_MHz": 0.243, "highest_NQR_line_MHz": 0.188}, "H11": {"Vzz_1e21_V_per_m2": 3.47, "asymmetry": 0.1, "isotope": "2H", "quadrupole_coupling_size_MHz": 0.24, "highest_NQR_line_MHz": 0.186}, "H12": {"Vzz_1e21_V_per_m2": 3.6, "asymmetry": 0.08, "isotope": "2H", "quadrupole_coupling_size_MHz": 0.249, "highest_NQR_line_MHz": 0.192}, "H13": {"Vzz_1e21_V_per_m2": 3.5, "asymmetry": 0.08, "isotope": "2H", "quadrupole_coupling_size_MHz": 0.242, "highest_NQR_line_MHz": 0.187}, "H14": {"Vzz_1e21_V_per_m2": 3.49, "asymmetry": 0.09, "isotope": "2H", "quadrupole_coupling_size_MHz": 0.241, "highest_NQR_line_MHz": 0.186}, "H15": {"Vzz_1e21_V_per_m2": 3.42, "asymmetry": 0.08, "isotope": "2H", "quadrupole_coupling_size_MHz": 0.237, "highest_NQR_line_MHz": 0.182}, "Ce": {"Vzz_1e21_V_per_m2": null}, "B1": {"Vzz_1e21_V_per_m2": 0.14, "asymmetry": 0.09, "Vzz_axis": "at 90° to the line to its nearest atom, an H", "isotope": "11B", "quadrupole_coupling_size_MHz": 0.138, "highest_NQR_line_MHz": 0.069}, "B2": {"Vzz_1e21_V_per_m2": -0.49, "asymmetry": 0.31, "Vzz_axis": "towards a neighbouring H", "isotope": "11B", "quadrupole_coupling_size_MHz": 0.483, "highest_NQR_line_MHz": 0.246}}}, "ground_state": {"method": "r²SCAN+rVV10", "program": "dft", "energy_above_hull_meV_per_atom": 0, "magnetic_order": "ferromagnetic", "kind_of_order_is_decided_in_this_method": false}, "notes_on_the_results": {"notes": ["In 10²¹ V/m², Vzz comes out as −9.32 (asymmetry 0.15) at Ce. That isn't given as a value, since the f shell may be partly filled, and this calculation can't be relied on for which of its orbitals are filled.", "By Löwdin's projections, B1's p orbital along the axis of Vzz holds 0.93 electrons, and the two across it 0.95 each on average; B2's p orbital along the axis of Vzz holds 1.01 electrons, and the two across it 0.92 each on average. These counts move charge from anions to cations, so they compare only between sites with like neighbours, and to about 0.03 electron. In our tests an imbalance of under 0.2 electron followed the gradient poorly.", "The remaining notes are on the crystal's structure and ground state.", "The magnetic order is undecided, since the lowest states are too close to rank with confidence.", "Beside the open 4f shell of trivalent Ce, the gap in r²SCAN+rVV10 usually opens at the 4f levels, and one of this size was typically a third of HSE06's in our tests."]}, "run_times": {"this_property": ["r²SCAN+rVV10 single point with electric field gradients (80 atoms, 72 k-points, spin-polarised): 3.1 min on 16 vCPUs (Intel Xeon).", "r²SCAN+rVV10 single point (80 atoms, 72 k-points, spin-polarised): 3.0 min on 16 vCPUs (Intel Xeon).", "Together these used 98 vCPU-minutes."]}}